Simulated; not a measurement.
{"conductor": "Cu (fcc)", "boundary": "Σ17 (410)[001] symmetric tilt boundary", "disorientation_deg": 28.1, "guest": "Si", "series": ["The resistance that guests add to the Σ17 (410)[001] symmetric tilt boundary of Cu (fcc)", "The resistance that Si adds to conductors' grain boundaries"], "method": "Landauer transmission at zero bias between two semi-infinite perfect crystals, from plane-wave PAW DFT in our DFT code, in r²SCAN, PBEsol and LAK (the meta-GGA of Lebeda, Aschebrock and Kümmel), all on one structure. The junction's potential comes from a slab of 111 atoms, with about 15 Å or more of each crystal, k-points that span 38 Å or more, a Gaussian smearing of 0.1 eV and no search for lower electronic states. Each crystal's potential comes from a bulk run of its own. The plane waves fade out smoothly around 450 eV in r²SCAN, 360 eV in PBEsol and 570 eV in LAK. The conductance per area, G, is averaged over the electrons' energies at 300 K, with the atoms at rest, and is summed over 1,267 inequivalent k-points in r²SCAN, which the program refined. With G₁ and G₂ the perfect crystals' ballistic conductances, the specific resistance is 1/G − (1/G₁ + 1/G₂)/2, a formula that takes the arriving electrons' directions to be randomised. 1 fΩ m² is 10⁻¹⁵ Ω m². Those sizes and methods are of the cell with 3.79 guests per nm². The clean boundary has the same cutoffs, in its own repeat.", "structure_found_by": "The clean boundary is flat, ordered and at 0 K. 1,750 trials on interatomic potentials, ranked by the learned potential PET-MAD, proposed its forms. r²SCAN relaxed the best in a periodic bicrystal, whose boundaries are about 12 Å apart, and this is the lowest that ended soundly, or the simplest that ties with it. It was then set between two perfect crystals at r²SCAN's lattice, which were held at the offset of that bicrystal's grains, and r²SCAN relaxed the 18 Å between them again, in a slab with about 7 Å or more of each. At 1.26 guests per nm², a learned potential proposed the guest's sites, r²SCAN relaxed 7 of them, and the lowest sound one was taken. Each denser cell starts from that site in a smaller repeat, with no new search, so it needn't be the lowest form at its coverage, and whether it would form wasn't calculated. Every cell was relaxed as a bicrystal with guests at one of its two boundaries, whose grains could part and slide, and then between perfect crystals as the clean one was. The guests are an ordered array, and not a random one. The dilute guest had no moment over 0.1 μB, so no cell has spin.", "tests": "On 15 ordered grain boundaries in 11 conductors, 25 Å of each crystal in the slab changed the resistance by at most 0.5%. Relaxing a region about 10 Å thicker around each of those boundaries changed its resistance by at most 2%. As a second code, SIESTA with TBtrans repeated 200 of our smaller ordered boundaries in PBEsol, on the same structures and by the same formula. Of those, 95 had a guest, and 183 were drawn at random. It gave no result on 2 more. Our DFT code's whole resistance differed from SIESTA's by a median 1.3%, and by at most 20%. In seven null tests, in which the guest was the host's own atom in a shaken supercell, the resistance came within 1.5% of the clean boundary's, and our margin for a real change is twice that. Without the refined run, what the guests add in the main method moved by a median 0.2% of the clean boundary's resistance, and by at most 3%, in 51 cells of 19 cases. A null test at copper's coherent twin was then 3.6% off, so without that run the margin is 7% at a boundary that reflects under a tenth.", "lab_check": "We found no usable measurement of what a known amount of an impurity adds to a boundary's resistance. On elemental metals' clean boundaries this method missed its lab check, as in earlier studies, since real polycrystals resisted up to several times as much.", "the_dilute_site": {"about": "In r²SCAN, PBEsol and RPBE, on r²SCAN's structures, scaled to each method's lattice, at a fixed length and at 0 K. A negative energy favours the boundary over the guest's lowest site in the bulk. In 20 tests, twice the area moved such an energy by about 0.04 eV on average (3 to 6% of the mean size), and by 0.2 eV at most. The lab check above isn't of these energies.", "sort": "in place of Cu", "distance_from_the_boundary's_plane_A": 1.18, "segregation_energy_eV": {"r²SCAN": -0.33, "PBEsol": -0.33, "RPBE": -0.31}}, "by_coverage": [{"guests_per_nm2": 1.26, "guests'_spacing_along_their_rows_and_between_those_A": [9.1, 8.7], "doubts": ["Some of these results are doubtful; see the notes after them."], "results": {"r²SCAN": {"specific_resistance_fOhm_m2": 0.176, "conductance_per_fOhm_m2": 0.9466, "perfect_crystal's_ballistic_conductance_per_fOhm_m2": 1.14, "percent_of_channels_reflected": 16.6, "program's_estimate_of_the_k_sum's_error_in_the_conductance_percent": 0.6}, "PBEsol": {"specific_resistance_fOhm_m2": 0.17, "conductance_per_fOhm_m2": 0.9533, "perfect_crystal's_ballistic_conductance_per_fOhm_m2": 1.14, "percent_of_channels_reflected": 16.2, "program's_estimate_of_the_k_sum's_error_in_the_conductance_percent": 0.6}, "LAK": {"specific_resistance_fOhm_m2": 0.186, "conductance_per_fOhm_m2": 0.9358, "perfect_crystal's_ballistic_conductance_per_fOhm_m2": 1.13, "percent_of_channels_reflected": 17.4, "program's_estimate_of_the_k_sum's_error_in_the_conductance_percent": 0.7}}, "clean_boundary's_specific_resistance_fOhm_m2": {"r²SCAN": 0.129, "PBEsol": 0.128, "LAK": 0.133}, "added_resistance_fOhm_m2": {"r²SCAN": 0.047, "PBEsol": 0.042, "LAK": 0.052}, "added_as_percent_of_the_clean": {"r²SCAN": 36, "PBEsol": 33, "LAK": 39}, "agreement": "All 3 methods with a value have it raise the resistance, by 33% to 39%.", "in_r²SCAN": {"guest's_neighbours_within_1.25_times_its_shortest_bonds_A": {"Cu": [2.28, 2.36, 2.39, 2.39, 2.41, 2.43, 2.53, 2.53, 2.63, 2.63]}, "widening_over_the_clean_boundary_A": 0.01, "grains'_slide_from_the_start_A": 0.0, "largest_change_in_a_distance_under_3.5_A_from_the_start_A": 0.02, "guest's_Bader_charge_e": 0.17}, "notes_on_the_results": {"doubts": ["In r²SCAN and PBEsol and LAK this cell or the clean one lacks the second, refined self-consistent run, so their difference is less sure."]}}, {"guests_per_nm2": 3.79, "guests'_spacing_along_their_rows_and_between_those_A": [3.6, 7.4], "doubts": ["Some of these results are doubtful; see the notes after them."], "results": {"r²SCAN": {"specific_resistance_fOhm_m2": 0.304, "conductance_per_fOhm_m2": 0.8445, "perfect_crystal's_ballistic_conductance_per_fOhm_m2": 1.14, "percent_of_channels_reflected": 25.6, "program's_estimate_of_the_k_sum's_error_in_the_conductance_percent": 0.6}, "PBEsol": {"specific_resistance_fOhm_m2": 0.292, "conductance_per_fOhm_m2": 0.8543, "perfect_crystal's_ballistic_conductance_per_fOhm_m2": 1.14, "percent_of_channels_reflected": 25.0, "program's_estimate_of_the_k_sum's_error_in_the_conductance_percent": 0.5}, "LAK": {"specific_resistance_fOhm_m2": 0.323, "conductance_per_fOhm_m2": 0.8292, "perfect_crystal's_ballistic_conductance_per_fOhm_m2": 1.13, "percent_of_channels_reflected": 26.8, "program's_estimate_of_the_k_sum's_error_in_the_conductance_percent": 0.6}}, "clean_boundary's_specific_resistance_fOhm_m2": {"r²SCAN": 0.129, "PBEsol": 0.128, "LAK": 0.133}, "added_resistance_fOhm_m2": {"r²SCAN": 0.175, "PBEsol": 0.164, "LAK": 0.19}, "added_as_percent_of_the_clean": {"r²SCAN": 135, "PBEsol": 128, "LAK": 143}, "agreement": "All 3 methods with a value have it raise the resistance, by 128% to 143%.", "in_r²SCAN": {"guest's_neighbours_within_1.25_times_its_shortest_bonds_A": {"Cu": [2.27, 2.36, 2.38, 2.39, 2.39, 2.44, 2.53, 2.53, 2.66, 2.66]}, "widening_over_the_clean_boundary_A": 0.02, "grains'_slide_from_the_start_A": 0.06, "largest_change_in_a_distance_under_3.5_A_from_the_start_A": 0.16, "guest's_Bader_charge_e": 0.2}, "notes_on_the_results": {"doubts": ["In r²SCAN and PBEsol and LAK this cell or the clean one lacks the second, refined self-consistent run, so their difference is less sure."]}}], "the_boundary": {"about": "In r²SCAN, for the clean boundary in the periodic bicrystal. A bond joins atoms within 3.05 Å. An atom is disturbed if its neighbours lie, as a root mean square, over a tenth of the shortest bond from their places in either grain.", "lattice_constants_A": [3.576, 3.576, 3.576], "energy_J_m2": 0.984, "excess_volume_A3_per_A2": 0.25, "repeat's_area_A2": 26.4, "the_boundary's_plane_is": "a mirror", "disturbed_atoms_per_nm2": 26.6, "net_bonds_missing_per_nm2": 11.4, "shortest_distances_A": {"bicrystal": {"Cu–Cu": 2.31}, "bulk": {"Cu–Cu": 2.53}}}, "structure_at_3.79_guests_per_nm2": {"guest's_place_among_the_atoms_between_counted_from_0": 18, "repeat_in_the_plane_A": [[3.5757, 0.0, 0.0], [-1.7878, 7.3714, 0.0]], "lower_crystal": {"fills_the_heights_below_A": 2.962, "vectors_A": [[-3.5757, 0.0, 0.0], [-1.7878, -7.3714, 0.0], [-1.7878, -1.7344, 0.4336]], "atoms_A": [["Cu", 0.003, 4.552, 5.781]]}, "atoms_between_A": [["Cu", 0.002, 0.215, 3.186], ["Cu", 0.002, 5.854, 3.619], ["Cu", 1.79, 4.124, 4.048], ["Cu", 0.002, 2.388, 4.478], ["Cu", 1.79, 0.65, 4.917], ["Cu", 1.79, 6.286, 5.364], ["Cu", 0.002, 4.555, 5.792], ["Cu", 1.79, 2.822, 6.205], ["Cu", 0.002, 1.09, 6.645], ["Cu", 0.002, 6.717, 7.097], ["Cu", 1.79, 4.961, 7.538], ["Cu", 0.002, 3.25, 7.96], ["Cu", 1.79, 1.563, 8.377], ["Cu", 1.79, 7.174, 8.787], ["Cu", 0.002, 5.353, 9.303], ["Cu", 1.79, 3.678, 9.829], ["Cu", 0.002, 2.055, 10.151], ["Cu", 1.79, 0.209, 10.45], ["Si", 1.79, 5.822, 10.817], ["Cu", 0.002, 4.186, 11.907], ["Cu", 0.002, 0.525, 11.994], ["Cu", 1.79, 2.319, 12.023], ["Cu", 1.79, 5.726, 13.09], ["Cu", 1.79, 0.165, 13.54], ["Cu", 0.002, 2.008, 13.853], ["Cu", 1.79, 3.621, 14.219], ["Cu", 0.002, 5.313, 14.726], ["Cu", 1.79, 7.113, 15.188], ["Cu", 1.79, 1.499, 15.615], ["Cu", 0.002, 3.202, 16.041], ["Cu", 1.79, 4.921, 16.452], ["Cu", 0.002, 6.666, 16.893], ["Cu", 0.002, 1.034, 17.345], ["Cu", 1.79, 2.77, 17.782], ["Cu", 0.002, 4.501, 18.206], ["Cu", 1.79, 6.23, 18.632], ["Cu", 1.79, 0.595, 19.072], ["Cu", 0.002, 2.331, 19.516], ["Cu", 1.79, 4.065, 19.947], ["Cu", 0.002, 5.798, 20.378], ["Cu", 0.002, 0.157, 20.808]], "upper_crystal": {"fills_the_heights_above_A": 21.033, "vectors_A": [[3.5757, 0.0, 0.0], [1.7878, 7.3714, 0.0], [1.7878, 1.7344, 0.4336]], "atoms_A": [["Cu", 1.79, 2.759, 17.781]]}}, "run_times": ["r²SCAN relaxation between two leads, in our DFT code (73 atoms): 11 s on one H200.", "r²SCAN relaxation of a bicrystal and its third vector, in our DFT code (162 atoms): 16 s on one H100.", "r²SCAN relaxation of a bicrystal and its third vector, in our DFT code (162 atoms): 42 s on 32 vCPUs (AMD EPYC).", "r²SCAN relaxation between two leads, in our DFT code, 2 runs (73 to 219 atoms): 12 to 30 s each on one H100.", "r²SCAN transmission in our DFT code, 3 runs (111 to 333 atoms): 91 to 576 s each on one H100.", "PBEsol transmission in our DFT code, 3 runs (111 to 333 atoms): 68 to 445 s each on one H100.", "LAK transmission in our DFT code, 3 runs (111 to 333 atoms): 75 to 634 s each on one H100.", "r²SCAN relaxation of a bicrystal and its third vector, in our DFT code, 2 runs (54 atoms): 29 to 65 s each on 16 vCPUs (AMD EPYC 9755, Intel Xeon 6975P-C)."]}